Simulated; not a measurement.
{"formula": "HgRu(SO4)2", "space_group": "P-1", "property": "effective masses", "method": {"name": "r²SCAN without spin–orbit coupling or phonons, as the bare bands' conductivity masses, averaged over each edge's carriers at 300 K", "program": "The DFT code and BoltzTraP2 26.3.1"}, "notes": ["A carrier's mass is the harmonic mean over directions.", "The distance to the next band is the least at one k-point, among the states within 0.1 eV of the edge.", "Spin–orbit coupling on its heavy atoms can change the masses markedly.", "The moments are held in their order, which a real crystal may have lost at 300 K. Another order, even of nearly the same energy, can halve or double a heavy mass.", "The remaining notes are on the crystal's structure and ground state.", "The magnetic orders were compared without spin–orbit coupling, which is strong on Ru, and can change which is lowest.", "r²SCAN can choose the wrong magnetic order, or give one to a crystal that really has none."], "caution": "Some of these results are doubtful; see the notes after them.", "values": {"electron_mass_mₑ": 7.2, "electron_masses_by_direction_mₑ": {"at 14° from [111]": 4.9, "at 23° from the normal to the bc plane": 7.5, "at 20° from the normal to the ac plane": 12}, "electron_density_of_states_mass_mₑ": 7.7, "effective_density_of_conduction_states_at_300_K_per_cm3": 5.4e+20, "distance_to_the_next_conduction_band_of_its_spin_eV": 0.21, "hole_mass_mₑ": 4.3, "hole_masses_by_direction_mₑ": {"at 7° from c": 2.2, "at 5° from a": 6.3, "at 8° from the normal to the ac plane": 13}, "hole_density_of_states_mass_mₑ": 8.0, "effective_density_of_valence_states_at_300_K_per_cm3": 5.6e+20, "distance_to_the_next_valence_band_of_its_spin_eV": 0.04}, "structure": {"cell": {"a": 4.765, "b": 4.823, "c": 8.029, "alpha": 84.32, "beta": 85.13, "gamma": 64.89}, "sites": [["Hg", "1a", 0, 0, 0], ["Ru", "1b", 0, 0, 0.5], ["S", "2i", 0.3768, 0.3777, 0.3029], ["O", "2i", 0.2416, 0.2591, 0.4506], ["O", "2i", 0.2704, 0.7897, 0.6932], ["O", "2i", 0.2879, 0.3423, 0.1422], ["O", "2i", 0.2961, 0.7078, 0.3263]], "relaxed_in": "r²SCAN", "starting_structure": "a calculated one from the Alexandria database"}, "ground_state": {"method": "r²SCAN", "program": "dft", "energy_above_hull_meV_per_atom": 74, "magnetic_order": "antiferromagnetic"}, "notes_on_the_results": {"notes": ["The gap of these bands, 0.43 eV, is well under HSE06's, 1.32, but HSE06 can overstate the gaps of such compounds, so either may be the nearer.", "The real crystal may be a metal, without these band edges.", "The magnetic cell is twice as large as the crystal's primitive cell. That folds the bands, so the next band can be the same one, brought from another wavevector.", "The remaining notes are on the crystal's structure and ground state.", "The crystal's relaxation began in space group C2/m with 12 atoms in the primitive cell, and didn't keep that symmetry.", "Against the structure on which the magnetic orders were first compared, the lowest one's relaxation strains the crystal by up to 4.0% and shifts atoms by up to 0.29 Å.", "Without a U, the gap in r²SCAN of a compound with moments on an open d shell can be several times too narrow."], "on_the_method": {"known_error": "We have no test on magnets or on bands as narrow as its electrons' and holes', whose masses depend strongly on the functional, and whose real carriers often hop as small polarons."}}, "run_times": {"this_property": ["r²SCAN single point with band energies, 6 runs (24 atoms, 120 k-points, spin-polarised): from 29 s (bands at 1 k-point) to 2.3 min (bands at 320 k-points) on 16 vCPUs (Intel Xeon), summing to 8.0 min.", "BoltzTraP2, band interpolation and Boltzmann transport (24 atoms, 10 bands, 608 irreducible k-points): 8 s on 4 vCPUs (Intel Xeon).", "Together these used 2.1 vCPU-hours."]}}